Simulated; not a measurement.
{"material": "amorphous SiO₂/largely crystalline HfO₂ with an oxide layer of 75% Sn and 25% Ce", "family": "dipole layers between amorphous silica and largely crystalline hafnia", "design": {"dopant": "Sn", "codopant": "Ce", "share": 25}, "added_cations_1e14_per_cm2": {"Ce": 1.81, "Sn": 5.44}, "method": "Learned potentials made this structure. NEP89 quenched the two films, and PET-MAD relaxed them, and then, with every mass set to 25 u, melted the middle of the stack at 5000 K, held it at 3200 K for 4.5 ps, cooled it to 1400 K in 9 ps and then to 100 K, and relaxed it. r²SCAN at 500 eV (PAW, Γ point, dipole correction) then relaxed it for up to 12 steps, towards 0.12 eV/Å. Atoms tagged 0 stayed where the potentials put them, and those tagged 2 moved as one body. The undoped stacks' and crystalline oxides' values were calculated beforehand in the DFT code, with the same PAW files. A threshold shift is the vacuum step of a blank, which is the same stack with a layer of HfO₂, less this stack's.", "check_against_measurements": "This method missed its check: for six elements, differences between mean shifts were 0.32 V off, where 0.25 was allowed and predicting no change gives 0.44. That supports a large change's direction, and not its size. The other quantities are unchecked. No measured shift was compared for Ce. No measured shift was compared for Sn.", "limits": "There is no silicon channel, gate metal or fixed charge, and the layer was put at the interface by hand. The potentials have no explicit long-range electrostatics. PET-MAD's energies favour large dipoles more than r²SCAN's do, so it probably exaggerates differences between layers. The slab's free faces can set its gap. The melt's height is fixed by an assumed volume for each oxide, which the added thickness mostly repeats.", "note": "This is one small glass. Its step scatters from glass to glass by 0.6 to 1.2 V, depending on the layer, so only the mean of many is a prediction. A state's shares are as the DFT code divides it among the atoms, and another division would give other shares.", "zero_of_the_shifts": "The blank only adds HfO₂ to HfO₂, which should shift nothing, yet its vacuum step lies 0.26 ± 0.05 V from that of the stack with no layer, for an unknown cause. So the zero of these shifts is unsure by about that much, and those from the blank were mostly more negative than the measured ones. This layer's mean shift is negative from the blank and positive from the stack with no layer, so the calculation doesn't show which way it moves a threshold.", "threshold_shift_of_all_cells_V": {"mean": -0.17, "standard_error": 0.061, "cells": 120, "mean_from_the_stack_with_no_layer": 0.108}, "r2SCAN": {"vacuum_step_hafnia_less_silica_eV": -0.903, "slab_gap_eV": 1.266, "highest_filled_state_shares": {"O": 0.94, "Si": 0.0, "Hf": 0.05, "Sn": 0.0, "Ce": 0.0}, "lowest_empty_state_shares": {"O": 0.04, "Si": 0.0, "Hf": 0.0, "Sn": 0.0, "Ce": 0.96}, "threshold_shift_V": -1.02, "largest_force_left_eV_per_angstrom": 0.1, "dopants": {"Ce": {"effective_coordination_number": 4.73, "oxygen_bond_angstrom": 2.217, "share_of_its_oxygens_on_Si": 0.42, "share_of_its_oxygens_on_Hf": 0.33}, "Sn": {"effective_coordination_number": 4.92, "oxygen_bond_angstrom": 2.034, "share_of_its_oxygens_on_Si": 0.43, "share_of_its_oxygens_on_Hf": 0.39}}, "Si_O_Si_bridges": 41, "oxygens_on_one_Si": 14, "O_O_bonds": 0}, "structure_from_the_learned_potentials": {"cell_angstrom": [10.5, 10.5, 29.0], "elements": "O O O O O Si O Si O O O O Si O Si O Si O Si O O O O Si O Si Si Si O Si O O O Si O Si Si O Si Si O O Si O O Si O Si O O O O O O O Si Si O O O O Si O O O O O O Si O O Si O O O O Hf O Hf Hf Hf Hf O O O O O O O Hf O O O O O O Hf O Hf Hf O O O O O O Hf O O O O Hf O Hf O O O Hf O Hf O O O O Hf O O O O O Hf Hf Hf O O Hf Hf O O Hf O Hf Hf Hf O O Sn O O O O O O O O Ce Sn Sn O O Sn Sn O Ce O O O Sn", "tags": "111010001010100110011111111010010001111111010010001100111010000001000010112111222221212221211121221211112122112121212222221122122212111112112112111111111111111111111111", "positions_angstrom": [[4.298, 1.54, 10.371], [6.518, 8.094, 11.552], [3.593, 5.735, 14.103], [7.817, 4.798, 7.856], [9.199, 6.563, 12.592], [1.522, 1.25, 6.105], [5.402, 3.393, 7.599], [4.64, 0.647, 6.236], [5.93, 10.48, 12.628], [2.52, 8.545, 5.285], [3.752, 4.094, 9.609], [1.077, 5.396, 6.586], [4.509, 0.337, 9.313], [9.558, 6.74, 7.817], [8.636, 4.002, 6.7], [9.446, 1.259, 9.399], [2.676, 7.056, 13.835], [3.071, 0.876, 5.991], [10.462, 2.067, 8.458], [3.343, 8.429, 14.501], [2.831, 7.343, 12.235], [7.301, 6.768, 9.331], [2.856, 0.767, 12.703], [8.578, 5.354, 11.705], [9.572, 1.374, 12.231], [3.077, 6.687, 10.797], [6.514, 9.684, 11.325], [1.106, 8.886, 6.002], [6.964, 5.528, 11.537], [4.436, 5.568, 5.604], [0.708, 10.421, 5.542], [0.947, 3.101, 9.464], [4.964, 9.688, 5.602], [10.241, 6.297, 6.398], [1.336, 2.779, 5.499], [5.704, 1.232, 13.665], [6.822, 5.283, 16.317], [7.995, 10.206, 10.931], [3.652, 1.922, 11.791], [9.396, 0.477, 10.845], [0.492, 9.593, 14.096], [9.256, 5.289, 10.182], [2.011, 4.146, 6.132], [0.281, 10.111, 10.988], [1.316, 8.785, 7.629], [4.153, 4.334, 8.084], [2.498, 3.015, 11.555], [5.995, 3.208, 6.075], [0.04, 7.7, 5.62], [4.352, 5.691, 7.225], [2.492, 7.688, 9.684], [2.018, 5.423, 10.675], [7.597, 3.036, 5.969], [9.241, 5.176, 5.73], [3.034, 10.19, 9.198], [2.191, 3.881, 10.204], [6.321, 6.737, 10.66], [9.753, 3.099, 7.441], [8.828, 3.979, 12.51], [5.626, 4.54, 5.21], [3.855, 8.33, 7.524], [4.02, 8.399, 5.894], [4.667, 7.1, 5.158], [5.421, 1.825, 5.47], [1.115, 1.322, 7.65], [5.587, 9.876, 10.007], [2.792, 3.655, 7.485], [5.012, 0.698, 7.82], [2.661, 8.774, 8.546], [3.067, 4.83, 5.09], [4.827, 2.364, 12.823], [8.626, 5.834, 8.786], [0.771, 5.32, 17.994], [9.196, 0.285, 20.194], [2.32, 1.967, 23.909], [5.752, 6.579, 16.411], [4.097, 9.302, 19.839], [5.8, 0.268, 20.268], [7.569, 8.365, 23.482], [2.318, 5.779, 22.387], [0.569, 8.366, 23.484], [0.569, 3.115, 23.484], [7.569, 6.892, 22.094], [9.414, 8.26, 19.784], [0.568, 9.617, 21.9], [7.388, 7.98, 18.105], [0.57, 1.644, 22.094], [5.82, 7.22, 23.908], [0.57, 4.366, 21.901], [5.813, 6.752, 18.627], [9.317, 9.659, 23.855], [6.246, 9.418, 15.637], [9.433, 2.933, 19.69], [9.434, 10.496, 16.532], [9.318, 1.967, 23.908], [7.49, 0.051, 18.157], [4.07, 8.365, 23.485], [7.568, 1.642, 22.094], [2.292, 6.772, 18.4], [5.818, 5.778, 22.386], [7.492, 2.556, 18.243], [0.595, 0.368, 18.485], [5.866, 5.503, 20.228], [4.092, 5.341, 18.235], [2.318, 7.218, 23.91], [7.212, 5.202, 17.948], [5.818, 0.529, 22.384], [9.319, 7.218, 23.909], [8.061, 5.405, 15.304], [5.852, 8.22, 20.093], [4.067, 4.365, 21.903], [0.528, 9.338, 19.772], [7.568, 9.616, 21.898], [0.543, 4.195, 19.784], [4.067, 9.615, 21.901], [4.121, 2.57, 18.284], [2.316, 9.66, 23.858], [2.318, 0.53, 22.385], [0.569, 6.893, 22.095], [9.319, 0.53, 22.383], [5.819, 1.969, 23.909], [5.818, 4.41, 23.86], [4.61, 0.922, 14.909], [0.922, 1.941, 14.134], [7.569, 3.114, 23.484], [4.069, 1.643, 22.095], [2.479, 0.258, 20.255], [4.068, 6.891, 22.098], [7.566, 4.366, 21.901], [2.316, 4.41, 23.861], [5.837, 1.52, 18.706], [9.319, 5.779, 22.385], [7.706, 9.27, 19.833], [0.878, 2.747, 18.051], [2.242, 0.275, 16.256], [9.314, 1.497, 18.178], [4.058, 4.041, 19.807], [9.318, 4.408, 23.858], [5.852, 2.999, 20.094], [7.89, 9.139, 16.597], [5.819, 9.66, 23.857], [2.397, 1.436, 18.634], [7.677, 4.105, 19.712], [4.069, 3.114, 23.485], [1.141, 7.044, 14.322], [2.739, 6.592, 16.463], [0.841, 0.403, 12.737], [0.024, 4.617, 14.746], [1.093, 8.401, 17.686], [2.278, 8.226, 19.935], [9.513, 2.736, 16.38], [7.103, 1.766, 14.222], [4.699, 6.505, 10.474], [4.195, 0.059, 18.197], [2.296, 5.52, 20.175], [4.241, 9.127, 16.182], [4.02, 5.177, 15.964], [0.559, 9.392, 16.033], [4.146, 7.943, 18.229], [5.725, 4.123, 15.906], [9.742, 6.456, 14.47], [2.748, 1.678, 14.874], [2.311, 2.948, 20.05], [9.011, 2.777, 14.173], [9.311, 5.347, 20.257], [9.368, 8.006, 15.688], [2.648, 3.48, 15.873], [0.677, 3.964, 16.479]]}, "structure_after_r2SCAN": {"cell_angstrom": [10.5, 10.5, 29.0], "elements": "O O O O O Si O Si O O O O Si O Si O Si O Si O O O O Si O Si Si Si O Si O O O Si O Si Si O Si Si O O Si O O Si O Si O O O O O O O Si Si O O O O Si O O O O O O Si O O Si O O O O Hf O Hf Hf Hf Hf O O O O O O O Hf O O O O O O Hf O Hf Hf O O O O O O Hf O O O O Hf O Hf O O O Hf O Hf O O O O Hf O O O O O Hf Hf Hf O O Hf Hf O O Hf O Hf Hf Hf O O Sn O O O O O O O O Ce Sn Sn O O Sn Sn O Ce O O O Sn", "tags": "111010001010100110011111111010010001111111010010001100111010000001000010112111222221212221211121221211112122112121212222221122122212111112112112111111111111111111111111", "positions_angstrom": [[4.529, 1.468, 10.348], [6.527, 7.956, 11.552], [3.942, 5.428, 13.788], [7.817, 4.798, 7.856], [9.402, 6.333, 12.497], [1.522, 1.25, 6.105], [5.402, 3.393, 7.599], [4.64, 0.647, 6.236], [6.161, 10.408, 12.406], [2.52, 8.545, 5.285], [3.802, 3.988, 9.601], [1.077, 5.396, 6.586], [4.607, 0.246, 9.3], [9.558, 6.74, 7.817], [8.636, 4.002, 6.7], [9.454, 1.209, 9.361], [3.005, 6.761, 13.74], [3.071, 0.876, 5.991], [10.462, 2.067, 8.458], [3.679, 8.147, 14.325], [2.901, 7.165, 12.168], [7.336, 6.74, 9.353], [3.08, 0.544, 12.526], [8.692, 5.165, 11.618], [9.702, 1.057, 12.153], [3.127, 6.568, 10.71], [6.666, 9.509, 11.164], [1.106, 8.886, 6.002], [7.071, 5.393, 11.515], [4.436, 5.568, 5.604], [0.708, 10.421, 5.542], [0.963, 3.024, 9.5], [4.964, 9.688, 5.602], [10.241, 6.297, 6.398], [1.336, 2.779, 5.499], [5.961, 1.046, 13.543], [7.26, 4.788, 16.016], [8.187, 9.882, 10.739], [3.831, 1.815, 11.741], [9.526, 0.271, 10.705], [0.851, 9.172, 13.751], [9.322, 5.201, 10.091], [2.011, 4.146, 6.132], [0.47, 9.993, 10.737], [1.316, 8.785, 7.629], [4.153, 4.334, 8.084], [2.623, 2.859, 11.522], [5.995, 3.208, 6.075], [0.04, 7.7, 5.62], [4.352, 5.691, 7.225], [2.549, 7.618, 9.64], [2.05, 5.315, 10.613], [7.597, 3.036, 5.969], [9.241, 5.176, 5.73], [3.098, 10.15, 9.254], [2.248, 3.763, 10.2], [6.364, 6.597, 10.67], [9.753, 3.099, 7.441], [9.003, 3.748, 12.314], [5.626, 4.54, 5.21], [3.855, 8.33, 7.524], [4.02, 8.399, 5.894], [4.667, 7.1, 5.158], [5.421, 1.825, 5.47], [1.115, 1.322, 7.65], [5.709, 9.728, 9.871], [2.792, 3.655, 7.485], [5.012, 0.698, 7.82], [2.661, 8.774, 8.546], [3.067, 4.83, 5.09], [4.967, 2.208, 12.845], [8.626, 5.834, 8.786], [1.296, 4.828, 17.663], [9.697, -0.251, 19.876], [2.86, 1.414, 23.583], [6.241, 6.104, 16.064], [4.62, 8.784, 19.538], [6.328, -0.271, 19.932], [8.11, 7.811, 23.156], [2.858, 5.225, 22.061], [1.109, 7.812, 23.159], [1.11, 2.561, 23.158], [8.11, 6.338, 21.768], [9.918, 7.737, 19.423], [1.109, 9.063, 21.574], [7.83, 7.53, 17.75], [1.11, 1.09, 21.768], [6.36, 6.666, 23.582], [1.11, 3.813, 21.576], [6.315, 6.25, 18.316], [9.857, 9.105, 23.529], [6.71, 9.058, 15.331], [9.986, 2.407, 19.366], [9.99, 10.008, 16.238], [9.858, 1.414, 23.582], [8.021, -0.411, 17.855], [4.61, 7.811, 23.159], [8.108, 1.089, 21.768], [2.811, 6.271, 18.095], [6.359, 5.225, 22.06], [8.01, 2.067, 17.96], [1.105, -0.107, 18.257], [6.396, 4.971, 19.893], [4.589, 4.85, 17.896], [2.859, 6.665, 23.584], [7.686, 4.703, 17.617], [6.358, -0.024, 22.058], [9.859, 6.664, 23.584], [8.516, 4.846, 15.008], [6.372, 7.678, 19.799], [4.607, 3.811, 21.577], [1.04, 8.807, 19.456], [8.109, 9.062, 21.572], [1.072, 3.67, 19.458], [4.607, 9.061, 21.575], [4.636, 2.071, 17.963], [2.857, 9.106, 23.532], [2.858, -0.024, 22.059], [1.11, 6.339, 21.769], [9.859, -0.024, 22.057], [6.359, 1.415, 23.583], [6.358, 3.857, 23.534], [4.953, 0.551, 14.758], [1.183, 1.544, 14.035], [8.109, 2.561, 23.159], [4.609, 1.089, 21.769], [3.039, -0.273, 19.928], [4.609, 6.338, 21.772], [8.107, 3.812, 21.575], [2.856, 3.856, 23.535], [6.357, 1.037, 18.41], [9.859, 5.225, 22.059], [8.218, 8.749, 19.516], [1.418, 2.231, 17.663], [2.65, -0.214, 16.004], [9.833, 0.97, 17.884], [4.568, 3.529, 19.474], [9.859, 3.854, 23.532], [6.361, 2.476, 19.793], [8.345, 8.744, 16.295], [6.36, 9.107, 23.531], [2.907, 0.92, 18.316], [8.201, 3.59, 19.402], [4.609, 2.56, 23.16], [1.498, 6.784, 14.398], [3.285, 6.187, 16.148], [1.04, 0.138, 12.543], [0.509, 4.242, 14.438], [1.615, 7.914, 17.378], [2.798, 7.692, 19.628], [9.916, 2.376, 16.136], [7.377, 1.54, 14.074], [4.755, 6.354, 10.415], [4.716, -0.443, 17.865], [2.836, 4.988, 19.844], [4.74, 8.73, 15.963], [4.488, 4.739, 15.6], [1.041, 8.794, 15.671], [4.663, 7.453, 17.929], [6.161, 3.654, 15.556], [10.131, 6.017, 14.269], [3.063, 1.217, 14.658], [2.817, 2.421, 19.719], [9.281, 2.532, 14.004], [9.842, 4.814, 19.918], [9.75, 7.53, 15.466], [3.092, 3.078, 15.508], [1.146, 3.493, 16.154]]}, "run_times": ["melt and quench of 2 cells with the learned potential PET-MAD, 64 runs (168 atoms): 2,030 to 7,468 s each on 4 vCPUs (AMD EPYC, Intel Xeon).", "r²SCAN relaxation, 128 runs (168 atoms): 374 to 7,427 s each on 16 vCPUs (AMD EPYC, Intel Xeon).", "HSE06 single point, 3 runs (168 atoms): 549 to 1,929 s each on 16 vCPUs (AMD EPYC, Intel Xeon)."]}